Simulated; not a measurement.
{"formula": "Ag2CdSiSe4", "space_group": "I-42m", "property": "electric field gradients and quadrupole couplings", "method": {"name": "r²SCAN+rVV10", "program": "dft", "known_error": "In our tests on 74 crystals, 83 quadrupole couplings of various elements lay typically 10% from the measured ones, and within 25% four times in five, though small ones can be far off."}, "notes": ["The gradients are for atoms at rest. Vzz is the tensor's principal value of largest size.", "The remaining notes are on the crystal's structure and ground state.", "Another structure of this formula, one from our own calculations in space group I-4, lies 12 meV per atom below the crystal.", "r²SCAN+rVV10 puts Cu's and Ag's filled d levels too high, so such a compound's gap is typically 0.6 to 1.1 eV too narrow, and can close."], "values": {"sites": {"Ag": {"Vzz_1e21_V_per_m2": -4.15, "asymmetry": 0.0, "Vzz_axis": "along c"}, "Cd": {"Vzz_1e21_V_per_m2": 7.82, "asymmetry": 0.0}, "Si": {"Vzz_1e21_V_per_m2": -0.025, "asymmetry": 0.0}, "Se": {"Vzz_1e21_V_per_m2": 24.0, "asymmetry": 0.51}}}, "structure": {"cell": {"a": 5.805, "c": 12.01}, "sites": [["Ag", "4d", 0, 0.5, 0.25], ["Cd", "2a", 0, 0, 0], ["Si", "2b", 0, 0, 0.5], ["Se", "8i", 0.2217, 0.2217, 0.3846]], "relaxed_in": "r²SCAN+rVV10", "starting_structure": "a calculated one, made by putting other elements into a structure from the Materials Project or the Crystallography Open Database and relaxing it with the learned potential PET-OMat"}, "ground_state": {"method": "r²SCAN+rVV10", "program": "dft", "energy_above_hull_meV_per_atom": 30, "magnetic_order": "none"}, "notes_on_the_results": {"notes": ["By Löwdin's projections, Ag's d orbitals hold 9.90 electrons, and dxy + dx²−y² − (dxz + dyz)/2 − dz² is 0.00, with z along the axis of Vzz. These counts move charge from anions to cations, so they compare only between sites with like neighbours, and to about 0.03 electron. A positive imbalance makes Vzz more positive, but uneven p orbitals, which aren't counted, often outweigh it."]}, "run_times": {"this_property": ["r²SCAN+rVV10 single point with electric field gradients (8 atoms, 200 k-points): 18 s on 4 vCPUs (AMD EPYC).", "r²SCAN+rVV10 single point (8 atoms, 200 k-points): 21 s on 4 vCPUs (AMD EPYC).", "Together these used 2.6 vCPU-minutes."]}}